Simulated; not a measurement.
{"formula": "TcP3", "space_group": "Pnma", "property": "surface energy and band edges", "of": {"face": "(1 0 0)", "terminations": ["P, with P at 0.39 Å beneath it as cut", "P, with Tc at 0.49 Å beneath it as cut"]}, "method": {"name": "r²SCAN on a slab", "program": "dft"}, "notes": ["The cut breaks 6.2 P–P (2.21 Å) and 6.2 Tc–P (2.36 Å) bonds per nm², for the two new faces together.", "The slab's two sides differ, so its energy and stress are their means, and any pair of numbers is in the order of the terminations.", "The slab is bare and stoichiometric. A learned potential (PET-OMat) chose its cut."], "caution": "Some of these results are doubtful; see the notes after them.", "structure": {"cell": {"a": 15.386, "b": 3.118, "c": 5.14}, "sites": [["Tc", "4c", 0.1504, 0.25, 0.1501], ["P", "4c", 0.0127, 0.25, 0.3531], ["P", "4c", 0.2934, 0.25, 0.9788], ["P", "4c", 0.3817, 0.25, 0.322]], "relaxed_in": "r²SCAN", "starting_structure": "a calculated one from the Materials Project", "slab": {"atoms": 32, "thickness_A": 30.8, "surface_cell": {"a": 3.12, "b": 5.14, "gamma": 90.0}}}, "values": {"mean_surface_energy_J_per_m2": null, "ionisation_energy_eV": null, "electron_affinity_eV": null}, "ground_state": {"method": "r²SCAN", "program": "dft", "energy_above_hull_meV_per_atom": 0, "magnetic_order": "none"}, "notes_on_the_results": {"notes": ["As cut, the slab has an electric field inside, from a polar cut or from charge that passes between its sides, and it wasn't relaxed. Another termination of this face needn't have one. Such a field tilts a slab's levels, and makes its energy depend on its thickness. So its figures are unreliable, and none is given as a value.", "The remaining notes are on the crystal's structure and ground state.", "Learned potentials relaxed some other structures of this formula and put them higher, and DFT didn't calculate them, so one may still be lower.", "At its size, the gap in r²SCAN is typically 20 to 40% too narrow, by our tests, and can be under half the real one."], "on_the_method": {"known_error": "None applies, since it gives no value."}}, "run_times": {"this_property": ["The learned potential PET-OMat, first guess at the structure, which DFT may not use (16 atoms): 10 s on 4 vCPUs (AMD EPYC).", "The learned potential PET-OMat, screening and relaxations of candidate slabs, 3 runs (at most 128 atoms): from 61 s (1 face) to 8.3 min (13 faces) on 16 vCPUs (AMD EPYC), summing to 11 min.", "r²SCAN relaxation in a fixed cell, 8 runs (cell with vacuum): from 10 s (16 atoms, 40 k-points, 5 steps) to 6.3 min (160 atoms, 12 k-points, 8 steps) on 16 vCPUs (AMD EPYC), summing to 15 min.", "r²SCAN single point, 12 runs: from 17 s (32 atoms, 54 k-points, cell with vacuum) to 3.9 min (160 atoms, 27 k-points, cell with vacuum) on 16 vCPUs (AMD EPYC), summing to 14 min.", "r²SCAN single point, 3 runs (16 atoms): from 13 s (162 k-points) to 22 s (54 k-points, cell with vacuum) on 4 vCPUs (AMD EPYC), summing to 51 s.", "HSE06 single point with band energies (16 atoms, 70 k-points, bands at 3 k-points): 21 s on 16 vCPUs (AMD EPYC).", "r²SCAN single point with band energies, 2 runs (16 atoms, bands at 1 k-point): 8 s (72 k-points) and 11 s (70 k-points) on 4 vCPUs (AMD EPYC).", "r²SCAN single point with band energies (32 atoms, 54 k-points, bands at 37 k-points, cell with vacuum): 37 s on 16 vCPUs (AMD EPYC).", "HSE06 single point, 3 runs (cell with vacuum): from 26 s (16 atoms, 24 k-points) to 13 min (96 atoms, 8 k-points) on 16 vCPUs (AMD EPYC), summing to 20 min.", "Together these used 16 vCPU-hours.", "These runs were for 4 cuts of its faces together."]}}